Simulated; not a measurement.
{"formula": "Sn3SbTe2", "space_group": "I4mm", "property": "electric field gradients and quadrupole couplings", "method": {"name": "r²SCAN+rVV10", "program": "dft", "known_error": "In our tests on 74 crystals, 83 quadrupole couplings of various elements lay typically 10% from the measured ones, and within 25% four times in five, though small ones can be far off."}, "notes": ["The gradients are for atoms at rest. Vzz is the tensor's principal value of largest size. A coupling is the size of eQVzz/h, for the isotope's tabulated quadrupole moment Q (Stone, IAEA, INDC(NDS)-0833, 2021). A site's number counts its element's sites in the structure's order.", "Spin–orbit coupling is left out, which can move the gradients at and beside Sn, Sb and Te. In our tests it moved some heavy elements' by next to nothing, and Bi's in Bi₂Se₃ by over half."], "caution": "Some of these results are doubtful; see the notes after them.", "structure": {"cell": {"a": 4.39, "c": 19.048}, "sites": [["Sn", "2a", 0, 0, 0], ["Sn", "2a", 0, 0, 0.3256], ["Sn", "2a", 0, 0, 0.6612], ["Sb", "2a", 0, 0, 0.1675], ["Te", "2a", 0, 0, 0.5023], ["Te", "2a", 0, 0, 0.8364]], "relaxed_in": "r²SCAN+rVV10", "starting_structure": "a calculated one from the Alexandria database"}, "values": {"sites": {"Sn1": {"Vzz_1e21_V_per_m2": -2.21, "asymmetry": 0.0}, "Sn2": {"Vzz_1e21_V_per_m2": -8.38, "asymmetry": 0.0}, "Sn3": {"Vzz_1e21_V_per_m2": 11.4, "asymmetry": 0.0}, "Sb": {"Vzz_1e21_V_per_m2": -10.8, "asymmetry": 0.0, "Vzz_axis": "along c (towards a neighbouring Sn)", "isotope": "121Sb", "quadrupole_coupling_size_MHz": 142, "highest_NQR_line_MHz": 42.5}, "Te1": {"Vzz_1e21_V_per_m2": -3.55, "asymmetry": 0.0}, "Te2": {"Vzz_1e21_V_per_m2": -4.43, "asymmetry": 0.0}}}, "ground_state": {"method": "r²SCAN+rVV10", "program": "dft", "energy_above_hull_meV_per_atom": 23, "magnetic_order": "none"}, "notes_on_the_results": {"notes": ["At Sb, a coarser mesh of k-points changes the gradient by 14%.", "By Löwdin's projections, Sb's p orbital along the axis of Vzz holds 1.18 electrons, and the two across it 1.10 each on average. These counts move charge from anions to cations, so they compare only between sites with like neighbours, and to about 0.03 electron. In our tests an imbalance of under 0.2 electron followed the gradient poorly.", "At Sn1, Sn2, Sn3, Te1 and Te2, a coarser mesh of k-points may change the gradient by up to a quarter, or by 0.04 × 10²¹ V/m² where it is small."]}, "run_times": {"this_property": ["r²SCAN+rVV10 single point with electric field gradients (6 atoms, 2,352 k-points): 16 s on 16 vCPUs (Intel Xeon).", "r²SCAN+rVV10 single point with electric field gradients (6 atoms, 1,125 k-points): 28 s on 4 vCPUs (AMD EPYC).", "r²SCAN+rVV10 single point (6 atoms, 512 k-points): 30 s on 4 vCPUs (AMD EPYC).", "Together these used 8.1 vCPU-minutes."]}}